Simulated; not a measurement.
{"formula": "Hf2SnC", "space_group": "P6_3/mmc", "property": "surface energy and work function", "of": {"face": "(0 0 0 1)", "terminations": ["Sn, with Hf at 2.38 Å beneath it as cut", "Hf, with C at 1.23 Å beneath it as cut"]}, "method": {"name": "r²SCAN on a slab", "program": "dft", "known_error": "In our r²SCAN tests, work functions were 0.2 eV too low on average and up to 0.7 (37 faces of 16 crystals), and five elements' mean surface energies within 21% of measurement; compounds' are untested."}, "notes": ["The surface stress is rough: in our test on one face of a metal, it went from 0.8 to 1.9 N/m with the mesh and the thickness.", "The cut breaks 31.3 Hf–Sn (3.06 Å) bonds per nm², for the two new faces together.", "The slab's two sides differ, so its energy and stress are their means, and any pair of numbers is in the order of the terminations.", "The slab is bare and stoichiometric. A learned potential (PET-OMat) chose its cut and starting positions, from which r²SCAN relaxed it, with its middle held. A reconstruction may have been missed, and no other thickness was tried.", "The values leave out spin–orbit coupling."], "values": {"mean_surface_energy_J_per_m2": 1.91, "work_function_eV": [5.14, 4.67], "mean_tensile_surface_stress_averaged_over_directions_N_per_m": 2.4, "outer_atoms_move_out_from_slab_middle_A": [{"Sn": 0.18}, {"Hf": 0.01}]}, "structure": {"cell": {"a": 3.329, "c": 14.432}, "sites": [["Hf", "4f", "1/3", "2/3", 0.585], ["Sn", "2c", "1/3", "2/3", 0.25], ["C", "2a", 0, 0, 0]], "relaxed_in": "r²SCAN", "starting_structure": "a calculated one from the Materials Project", "slab": {"atoms": 8, "thickness_A": 14.4, "surface_cell": {"a": 3.33, "b": 3.33, "gamma": 120.0}}}, "ground_state": {"method": "r²SCAN", "program": "dft", "energy_above_hull_meV_per_atom": 0, "magnetic_order": "none"}, "run_times": {"this_property": ["The learned potential PET-OMat, first guess at the structure, which DFT may not use (8 atoms): 9 s on 4 vCPUs (AMD EPYC).", "The learned potential PET-OMat, screening and relaxations of candidate slabs, 3 runs (at most 112 atoms): from 46 s (1 face) to 3.0 min (13 faces) on 16 vCPUs, summing to 5.2 min.", "r²SCAN relaxation in a fixed cell (8 atoms, 121 k-points, cell with vacuum, 5 steps): 23 s on 4 vCPUs (Intel Xeon 6975P-C).", "r²SCAN relaxation in a fixed cell (32 atoms, 33 k-points, cell with vacuum, 6 steps): 58 s on 16 vCPUs (AMD EPYC).", "r²SCAN single point, 3 runs (8 atoms): from 22 s (1,445 k-points) to 3.3 min (1,564 k-points) on 4 vCPUs, summing to 5.0 min.", "r²SCAN single point (32 atoms, 68 k-points, cell with vacuum): 7 s on one H100 GPU.", "r²SCAN single point, 2 runs: 1.8 min (8 atoms, 1,564 k-points) and 3.8 min (32 atoms, 68 k-points, cell with vacuum) on 4 vCPUs (Intel Xeon).", "r²SCAN relaxation in a fixed cell (32 atoms, 33 k-points, cell with vacuum, 6 steps): 2.1 min on 16 vCPUs (AMD EPYC).", "Together these used 2.9 vCPU-hours and 7 s of an H100.", "These runs were for 3 cuts of its faces together."]}}